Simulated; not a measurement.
{"step": "CH3CO* → CH3C* + O*", "face": "Mo(110)", "about": "Part of a network of reactions for the thermal atomic layer deposition of Mo on itself. The slab was cut from the crystal at rev-vdW-DF2's lattice (a = 3.149 Å), and is 6.7 Å thick, with its lowest 50% of atoms held. In rev-vdW-DF2's tests of this slab with Cl, CO and an adatom, a finer k-mesh than the energies' moved an energy of adsorption by up to 0.03 eV (1.5%), a wider cell (where the site was the same) by 0.02 eV (0.8%), and more held layers by 0.02 eV (0.9%), where the percentages are of those energies' mean size. ", "method": "Plane-wave PAW DFT in our DFT code. rev-vdW-DF2 made the structures and vibrations, from starts that learned potentials proposed, and r²SCAN+rVV10, optB88-vdW and RPBE are single points on those structures. optB88-vdW is close kin to rev-vdW-DF2, so their agreement shows little, and RPBE has no dispersion, so it binds large fragments too weakly. A star marks what is adsorbed. Each fragment is alone in its cell on a clean face, where a film that grows is crowded and rough. Energies are electronic, with no zero-point energy unless they say so. The slab is Mo64, with its lowest 32 atoms held, in a cell of 1.12 nm² by 22.5 Å, with a dipole correction. Its k-mesh is 2×2 shifted for structures and 3×3 for energies, which are extrapolated from a Gaussian smearing of 0.2 eV. Each energy had a search for lower electronic states. rev-vdW-DF2's also tested for a magnet, and the other methods have spin only where it found one. Wavenumbers are with the slab held still, so by the reduced mass the stretch of a bond to one of its atoms is too low, by up to about half where that atom is much the lighter. Reactants and products are each at their lowest found, and apart, from runs that aren't among those timed here. Atoms count as bonded within 1.22 times the sum of their covalent radii plus 0.1 Å, and hollows of different stacking aren't told apart.", "search": "The learned potential PET-MAD began 18 scans and 40 guesses with the bonds half made, and refined the lowest, which it also tried at 24 other places. Another learned potential climbed from 32 copies of the lowest tops. DFT tried 3 of the lowest paths, and a lower one may exist. Moves between sites and conformers are taken to be faster than the step. One calculator jumped between all these structures, which is the likely cause of any warning on its trajectory's energy.", "known_errors": ["Against 15 barriers of small molecules on Ru, Rh, Ir and NiAl, derived from measurements (three are those of functionals that match molecular beams, one of them RPBE), the mean absolute error was 0.41 eV (46% of the mean size) in rev-vdW-DF2, 0.50 (55%) in r²SCAN+rVV10, 0.35 (39%) in optB88-vdW and 0.16 (18%) in RPBE. On average rev-vdW-DF2 put the 7 from the gas 0.56 eV (77%) too low, the 5 splittings on the surface 0.29 eV (31%) too low and the 3 recombinations 0.28 eV (22%) too high. In rev-vdW-DF2, 29 differences between them of over 0.2 eV (0.87 on average) were 58% off, and 86% had the right sign. So rev-vdW-DF2 missed our pass mark (0.2 eV and 25%, with differences under 50% off and 85% right in sign). RPBE met it. Trends between faces are barely tested. No measured case had a halogen, a precursor or a large ligand, or was on Mo or a silicide.", "A random 162 steps were searched again on PET-MAD alone, about three times as hard and from another seed. In rev-vdW-DF2 its top was over 0.1 eV lower (about 14% of a typical barrier) in 24, and that much higher in 11. Only 10 of the lower ones were converged saddles that lead to the products, and those were at most 0.5 eV lower.", "As a test of the program alone, VASP made r²SCAN+rVV10 single points on the same structures for 1099 steps of smaller fragments without spin. Its barriers differed from our DFT code's by a mean 0.004 eV (0.6% of their mean size), and by at most 0.03."], "outcome": "The top is a saddle that was converged on DFT's forces, with a negative curvature along its mode. DFT relaxations from its two sides gave the structures before and after it. Those could stop at 0.05 eV/Å, so either may be a shelf and no true minimum.", "top_above_the_reactants_eV": {"rev-vdW-DF2": 0.23, "r²SCAN+rVV10": 0.24, "optB88-vdW": 0.21, "RPBE": 0.23, "range": "0.03 eV, 13% of their mean size (0.03 eV without RPBE)"}, "reaction_energy_eV": {"rev-vdW-DF2": -1.66, "r²SCAN+rVV10": -1.8, "optB88-vdW": -1.69, "RPBE": -1.69, "range": "0.14 eV, 8% of their mean size (0.14 eV without RPBE)", "signs": "agree"}, "rates": {"about": "By transition-state theory, at kT/h over the highest in free energy of the top and the two sides, with no tunnelling, diffusion or count of equivalent paths. Where two fragments meet, a constant is per site, and is to be multiplied by both coverages. The adsorbate's atoms vibrate harmonically on a rigid slab, with imaginary modes and those under 50 cm⁻¹ raised to that, which understates the entropy of what is loosely bound.", "°C": [200, 300, 400], "forward": {"rev-vdW-DF2_zero_point_change_to_the_top_eV": -0.04, "rev-vdW-DF2_prefactor_over_the_top_at_300_°C_per_s": "7.3e+12", "log10_rate_constant_per_s": {"rev-vdW-DF2": [10.8, 11.2, 11.5], "r²SCAN+rVV10": [10.7, 11.2, 11.5], "optB88-vdW": [11.1, 11.4, 11.7], "RPBE": [10.8, 11.2, 11.5], "range": [0.4, 0.2, 0.2], "range_without_RPBE": [0.4, 0.2, 0.2]}}, "backward": {"rev-vdW-DF2_zero_point_change_to_the_top_eV": -0.01, "rev-vdW-DF2_prefactor_over_the_top_at_300_°C_per_s": "3.3e+12", "log10_rate_constant_per_s": {"rev-vdW-DF2": [-7.6, -4.0, -1.6], "r²SCAN+rVV10": [-9.1, -5.3, -2.6], "optB88-vdW": [-7.5, -4.0, -1.5], "RPBE": [-7.9, -4.3, -1.8], "range": [1.6, 1.3, 1.1], "range_without_RPBE": [1.6, 1.3, 1.1]}}}, "in_rev-vdW-DF2": {"apart": {"CH3CO*": "C to 3 Mo; O to 2 Mo", "CH3C*": "C to 4 Mo", "O*": "O to 3 Mo"}, "along_the_path": {"before": {"eV_against_the_top_on_the_structures_mesh": -0.26, "parting_C5–O6_Å": 1.4, "bonded": "C to 3 Mo; O to 3 Mo"}, "top": {"eV_against_the_top_on_the_structures_mesh": 0.0, "parting_C5–O6_Å": 1.76, "bonded": "C to 2 Mo; O to 3 Mo"}, "after": {"eV_against_the_top_on_the_structures_mesh": -1.9, "parting_C5–O6_Å": 3.33, "bonded": "C to 4 Mo; O to 3 Mo"}}, "at_the_top": {"bonds_to_the_slab_Å": {"C5–Mo(s)": [2.1, 2.11], "O6–Mo(s)": [2.06, 2.09, 2.3]}, "own_bonds_Å": {"C1–H2": 1.1, "C1–H3": 1.1, "C1–H4": 1.1, "C1–C5": 1.49, "C5–O6": 1.76}, "bader_charge_e": -1.32, "bader_charges_e": {"C1": 0.05, "H2": 0.02, "H3": 0.03, "H4": 0.03, "C5": -0.46, "O6": -0.99}, "work_function_eV": {"clean": 4.84, "with_it": 4.57}, "d_band_centre_of_the_bonded_atoms_when_clean_eV": -0.21, "largest_move_of_a_slab_atom_Å": 0.1, "wavenumbers_cm-1": "423i 112 164 174 224 291 347 396 493 942 981 1111 1332 1395 1412 2918 2981 2998", "structure_Å": "C1 0.00 0.00 3.06; H2 -0.33 0.95 3.50; H3 1.07 -0.14 3.29; H4 -0.56 -0.82 3.54; C5 -0.16 -0.01 1.58; O6 -1.86 0.40 1.38; Mo(s) 0.63 -1.24 0.05; Mo(s) -0.27 1.44 0.08; Mo(s) -2.10 -1.19 0.10; Mo(s) -3.08 1.45 0.04"}}, "run_times": ["a search for a fragment's poses with the learned potential PET-MAD (70 atoms): 268 s on 16 vCPUs (AMD EPYC).", "a search for a step's saddles with the learned potential PET-MAD (70 atoms): 533 s on 16 vCPUs (AMD EPYC).", "rev-vdW-DF2 search for a saddle and its ends in our DFT code, with the learned potential PET-MAD choosing the steps, 2 runs (70 atoms): 354 to 694 s each on 16 vCPUs (AMD EPYC).", "rev-vdW-DF2 relaxation of a slab in our DFT code (64 atoms): 29 s on 16 vCPUs (AMD EPYC).", "rev-vdW-DF2 single point on a slab in our DFT code, with a search for lower electronic states, 3 runs (64 to 70 atoms): 19 to 327 s each on 16 vCPUs (AMD EPYC).", "r²SCAN+rVV10 single point on a slab in our DFT code, with a search for lower electronic states, 2 runs (64 to 70 atoms): 123 to 132 s each on 16 vCPUs (AMD EPYC).", "optB88-vdW single point on a slab in our DFT code, with a search for lower electronic states, 2 runs (64 to 70 atoms): 37 to 49 s each on 16 vCPUs (AMD EPYC).", "RPBE single point on a slab in our DFT code, with a search for lower electronic states, 2 runs (64 to 70 atoms): 32 to 40 s each on 16 vCPUs (AMD EPYC).", "searches for saddles and their ends with a learned potential, and not DFT (70 atoms): 12 s on one shared H100.", "rev-vdW-DF2 force constants of an adsorbate by finite differences in our DFT code (70 atoms): 444 s on 16 vCPUs (AMD EPYC)."]}